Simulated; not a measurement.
{"material": "ZrO2 with Al on 6.25% of the cation sites and compensating vacancies on 1.56% of the O sites, as a (001) film at +1% biaxial strain", "series": ["Fluorite oxides with 2 Al on cation sites and 1 anion vacancy, in a cell of 32 formula units, as a (001) film at +1% strain: the host changes", "ZrO2 with 2 Al on cation sites and 1 anion vacancy, in a cell of 32 formula units, as a (001) film: the strain changes", "ZrO2 with 2 X on cation sites and 1 anion vacancy, in a cell of 32 formula units, as a (001) film at +1% strain: the element X changes"], "method": "Plane-wave PAW DFT in our DFT code, with static nuclei, in a neutral periodic cell of 32 formula units, Zr30Al2O63. Structures were searched with the learned potential PET-MAD, which also proposed the steps, and relaxed on r²SCAN+rVV10's forces at the k-point (¼, ¼, ¼). Values in r²SCAN, PBEsol and LDA are each relaxed again in that functional, on its own lattice, and HSE06's are single points on the r²SCAN+rVV10 structures. Energies, gaps and charges are taken on four k-points that include Γ, after a search for lower electronic states, which also tries spin in the main method, and in the others if the gap is narrow. A gap is between the last filled and the first empty level there, a defect's included. The smooth cutoff is centred at 570 eV, or 510 eV in HSE06. The film is a bulk cell with no surfaces, whose plane is held at this strain from the same composition's stress-free polar phase (positive is tensile). It can stretch and shear out of that plane. The polar phase's long axis is a, its polar and spacer layers alternate along b, and its polar axis is c. Space groups are those of the pure oxides. Each phase was tested for a plateau by relaxing its atoms further, towards 0.001 eV/Å, and then its cell if they moved, and any fall of over 0.5 meV per formula unit was kept. The cations are in one fixed quasi-random arrangement. Coordinations are Hoppe's effective ones, with their weighted bond lengths. PET-MAD tried each compensating vacancy or guest anion on each site in turn, separately in each stress-free phase. The search for the tetragonal phase leans against forms in which Hf and Zr lose their eighth bond, and of two searches for a sevenfold phase, one that keeps it whole is preferred to one that half collapses. Each rival phase is clamped to the same plane, in the lowest of the orientations that fit it best. The polar phase has the film's named orientation, and is listed again in its own lowest one, which is the fair match for its rivals. Lattices are in the first one's axes. The orientations that are tried follow the pure phase's shape and symmetry, so with dopants or vacancies an untried one can lie lower. The other methods keep the main one's orientations, which needn't be their lowest, as the functionals differ in how far they favour a denser one. A phase that wasn't found may last in an orientation that fits less well. Two cells' levels are lined up by the mean electrostatic potential at their O atoms. There is no vibrational, surface or interface energy.", "known_errors": ["The checks against measurements give mean differences, for r²SCAN+rVV10 unless another method is named. Our marks were set beforehand. A value's is in brackets, and changes between compositions or stresses have to be within 50% of their size, with 80% going the right way.", "The polar phase's lattice constants, against measured ones of HfO2 with Ce, Y or Zr and of ZrO2: 0.6% off on 16 values (mark 1%). This met our marks.", "The HSE06 gap, against a film of Hf0.5Zr0.5O2: 6% too high on 1 value (mark 10%). This met our marks.", "The tetragonal phase's energy over the monoclinic's at 0 K, against the heats of that change in hot HfO2 and ZrO2: 28% too high on 2 values (mark 30%); the change is 98% off. This missed our marks.", "Whether the dopants with which one lab found a high remanent polarisation (Y, La, Sr, Ba, Nd, Sm and Er) favour polar over monoclinic HfO2, at 6.25%, more than those with a low one (Al, Ga, In, Mg, Co and Ni): 42 of 42 pairs go the right way. This met our marks. The order within either group wasn't tested.", "Which way HfO2's phases move with more Y, Sr, Ba, Mg or Ce, against experiment: 5 of 6 go the right way. This met our marks. The wrong one is Mg's.", "Other dopants weren't checked, nor the effects of vacancies or strain.", "VASP's r²SCAN+rVV10 differs by 6% on 23 energies (of 36 meV per formula unit on average).", "In undoped crystals, on 33 energies (of 47 meV per formula unit on average), the differences from the RPA are 6% for r²SCAN+rVV10, 33% for r²SCAN, 13% for PBEsol, 35% for LDA and 50% for HSE06.", "A doped cell's stress-free phases are searched twice, the second time harder. So a lower form may remain.", "Another quasi-random arrangement of the dopants changed 84 energies between phases by 24% on average, and 28 meV per formula unit at most."], "doubts": ["Some of these results are doubtful; see the notes after them."], "energy_over_the_polar_phase_meV_per_formula_unit": {"monoclinic (P2₁/c)": {"r²SCAN+rVV10": -28.0, "r²SCAN": -44.8, "PBEsol": -44.6, "LDA": -30.1, "HSE06": -61.6, "methods_agree_on_the_sign": "yes"}, "antipolar orthorhombic (Pbca)": {"r²SCAN+rVV10": 8.1, "r²SCAN": 15.0, "PBEsol": 6.7, "LDA": 2.8, "HSE06": 17.7, "methods_agree_on_the_sign": "yes"}, "tetragonal (P4₂/nmc)": {"r²SCAN+rVV10": -0.7, "r²SCAN": -27.2, "LDA": -2.7, "HSE06": -1.6, "methods_agree_on_the_sign": "too close to tell among these, but there is no value in PBEsol"}, "best-oriented polar": {"r²SCAN+rVV10": -4.4, "r²SCAN": -4.4, "PBEsol": -4.1, "LDA": -3.9, "HSE06": -4.9, "methods_agree_on_the_sign": "yes"}}, "lowest_of_these": {"r²SCAN+rVV10": "monoclinic", "r²SCAN": "monoclinic", "PBEsol": "monoclinic", "LDA": "monoclinic", "HSE06": "monoclinic"}, "changes": {"from": "ZrO2 with Al on 6.25% of the cation sites and compensating vacancies on 1.56% of the O sites, as a (001) film at 0% biaxial strain", "the monoclinic (P2₁/c) phase's energy over that of the polar phase in the film's named orientation, in meV per formula unit": {"r²SCAN+rVV10": -9.8, "r²SCAN": -13.8, "PBEsol": -8.1, "LDA": -6.3, "HSE06": -18.1, "methods_agree_on_the_sign": "yes"}, "the antipolar orthorhombic (Pbca) phase's energy over that of the polar phase in the film's named orientation, in meV per formula unit": {"r²SCAN+rVV10": -1.0, "r²SCAN": 0.3, "PBEsol": -1.7, "LDA": -3.3, "HSE06": 0.5, "methods_agree_on_the_sign": "too close to tell"}, "the tetragonal (P4₂/nmc) phase's energy over that of the polar phase in the film's named orientation, in meV per formula unit": {"r²SCAN+rVV10": -0.2, "r²SCAN": -28.3, "LDA": 4.2, "HSE06": -4.4, "methods_agree_on_the_sign": "no among these, but there is no value in PBEsol"}, "the best-oriented polar phase's energy over that of the polar phase in the film's named orientation, in meV per formula unit": {"r²SCAN+rVV10": -4.4, "r²SCAN": -4.4, "PBEsol": -4.1, "LDA": -3.9, "HSE06": -4.9, "methods_agree_on_the_sign": "yes"}, "the polar phase's gap, in eV": {"r²SCAN+rVV10": -0.05, "r²SCAN": -0.05, "PBEsol": -0.03, "LDA": -0.04, "HSE06": -0.05, "methods_agree_on_the_sign": "too close to tell"}, "the polar phase's last filled and first empty levels, in eV": {"HSE06": [-0.03, -0.08]}}, "phases": {"polar orthorhombic (Pca2₁)": {"search": "PET-MAD relaxed 17 starts, of which 17 kept this phase, and r²SCAN+rVV10 refined 1.", "r²SCAN+rVV10": {"a_b_c_A": [5.309, 5.094, 5.04], "angles_deg": [90.4, 90.1, 90.0], "volume_per_cation_site_A3": 34.08, "by_element": {"Al": {"coordination": 4.9, "bond_A": 1.893, "bader_charge_e": 2.59}, "Zr": {"coordination": 6.4, "bond_A": 2.141, "bader_charge_e": 2.69}, "O": {"coordination": 3.2, "bond_A": 2.121, "bader_charge_e": -1.36}}, "mean_anion_shifts_from_fluorite_A": {"tetragonal_along_a": 0.369, "polar_along_c": 0.213, "antipolar_along_c": 0.228}, "mean_stress_in_the_plane_GPa": 3.9, "rms_shift_from_the_pure_phase_A": 0.19}, "r²SCAN": {"a_b_c_A": [5.329, 5.105, 5.053], "angles_deg": [90.5, 90.1, 90.0]}, "PBEsol": {"a_b_c_A": [5.293, 5.084, 5.029], "angles_deg": [90.5, 90.1, 90.0]}, "LDA": {"a_b_c_A": [5.242, 5.05, 4.987], "angles_deg": [90.4, 90.3, 90.0]}, "gap_eV": {"r²SCAN+rVV10": 3.99, "r²SCAN": 4.01, "PBEsol": 3.55, "LDA": 3.56, "HSE06": 5.1}, "lowest_sites_found": [{"what": "anion vacancy", "bonded_sites": ["Al", "Zr", "Zr"], "nearest_dopant_A": 2.2}]}, "monoclinic (P2₁/c)": {"search": "PET-MAD relaxed 22 starts, of which 22 kept this phase, and r²SCAN+rVV10 refined 4.", "r²SCAN+rVV10": {"a_b_c_A": [5.309, 5.094, 5.174], "angles_deg": [90.1, 99.3, 90.0], "volume_per_cation_site_A3": 34.52, "by_element": {"Al": {"coordination": 5.2, "bond_A": 1.913, "bader_charge_e": 2.59}, "Zr": {"coordination": 6.5, "bond_A": 2.127, "bader_charge_e": 2.68}, "O": {"coordination": 3.3, "bond_A": 2.112, "bader_charge_e": -1.36}}, "mean_stress_in_the_plane_GPa": -3.2}, "r²SCAN": {"a_b_c_A": [5.329, 5.105, 5.186], "angles_deg": [90.2, 99.4, 90.0]}, "PBEsol": {"a_b_c_A": [5.293, 5.084, 5.169], "angles_deg": [90.2, 99.6, 90.0]}, "LDA": {"a_b_c_A": [5.242, 5.05, 5.131], "angles_deg": [90.1, 99.6, 90.0]}, "gap_eV": {"r²SCAN+rVV10": 4.2, "r²SCAN": 4.23, "PBEsol": 3.64, "LDA": 3.6, "HSE06": 5.3}, "last_filled_and_first_empty_levels'_shifts_from_the_polar_phase_eV": {"HSE06": [0.09, 0.3]}, "lowest_sites_found": [{"what": "anion vacancy", "bonded_sites": ["Al", "Zr", "Zr"], "nearest_dopant_A": 2.1}]}, "antipolar orthorhombic (Pbca)": {"search": "PET-MAD relaxed 18 starts, of which 18 kept this phase, and r²SCAN+rVV10 refined 2.", "r²SCAN+rVV10": {"a_b_c_A": [5.309, 5.094, 4.978], "angles_deg": [89.5, 89.6, 90.0], "volume_per_cation_site_A3": 33.66, "by_element": {"Al": {"coordination": 4.8, "bond_A": 1.912, "bader_charge_e": 2.59}, "Zr": {"coordination": 6.7, "bond_A": 2.15, "bader_charge_e": 2.69}, "O": {"coordination": 3.3, "bond_A": 2.13, "bader_charge_e": -1.36}}, "mean_stress_in_the_plane_GPa": 3.7}, "r²SCAN": {"a_b_c_A": [5.329, 5.105, 4.989], "angles_deg": [89.5, 89.5, 90.0]}, "PBEsol": {"a_b_c_A": [5.293, 5.084, 4.968], "angles_deg": [89.5, 89.5, 90.0]}, "LDA": {"a_b_c_A": [5.242, 5.05, 4.935], "angles_deg": [89.5, 89.5, 90.0]}, "gap_eV": {"r²SCAN+rVV10": 4.1, "r²SCAN": 4.12, "PBEsol": 3.6, "LDA": 3.6, "HSE06": 5.23}, "last_filled_and_first_empty_levels'_shifts_from_the_polar_phase_eV": {"HSE06": [0.0, 0.13]}, "lowest_sites_found": [{"what": "anion vacancy", "bonded_sites": ["Al", "Zr", "Zr"], "nearest_dopant_A": 2.2}]}, "tetragonal (P4₂/nmc)": {"search": "PET-MAD relaxed 17 starts, of which 17 kept this phase, and r²SCAN+rVV10 refined 4.", "r²SCAN+rVV10": {"a_b_c_A": [5.309, 5.094, 5.051], "angles_deg": [89.6, 86.2, 90.0], "volume_per_cation_site_A3": 34.08, "by_element": {"Al": {"coordination": 4.0, "bond_A": 1.808, "bader_charge_e": 2.59}, "Zr": {"coordination": 6.2, "bond_A": 2.135, "bader_charge_e": 2.69}, "O": {"coordination": 3.0, "bond_A": 2.111, "bader_charge_e": -1.36}}, "mean_stress_in_the_plane_GPa": 3.1, "rms_shift_from_the_pure_phase_A": 0.23, "share_of_Hf_and_Zr_with_eight_bonds_of_those_that_vacancies_allow": 0.42}, "r²SCAN": {"a_b_c_A": [5.329, 5.105, 5.153], "angles_deg": [90.1, 81.2, 90.0]}, "LDA": {"a_b_c_A": [5.242, 5.05, 4.996], "angles_deg": [89.6, 86.6, 90.0]}, "gap_eV": {"r²SCAN+rVV10": 4.17, "r²SCAN": 4.29, "LDA": 3.77, "HSE06": 5.29}, "last_filled_and_first_empty_levels'_shifts_from_the_polar_phase_eV": {"HSE06": [-0.11, 0.08]}, "lowest_sites_found": [{"what": "anion vacancy", "bonded_sites": ["Al", "Zr", "Zr", "Zr"], "nearest_dopant_A": 2.4}]}, "best-oriented polar": {"search": "PET-MAD relaxed 18 starts, of which 18 kept this phase, and r²SCAN+rVV10 refined 2.", "r²SCAN+rVV10": {"a_b_c_A": [5.309, 5.094, 5.019], "angles_deg": [90.5, 89.7, 90.0], "volume_per_cation_site_A3": 33.93, "by_element": {"Al": {"coordination": 4.9, "bond_A": 1.894, "bader_charge_e": 2.59}, "Zr": {"coordination": 6.4, "bond_A": 2.139, "bader_charge_e": 2.69}, "O": {"coordination": 3.2, "bond_A": 2.12, "bader_charge_e": -1.36}}, "mean_stress_in_the_plane_GPa": 2.5}, "r²SCAN": {"a_b_c_A": [5.329, 5.105, 5.031], "angles_deg": [90.5, 89.8, 90.0]}, "PBEsol": {"a_b_c_A": [5.293, 5.084, 5.007], "angles_deg": [90.6, 89.8, 90.0]}, "LDA": {"a_b_c_A": [5.242, 5.05, 4.97], "angles_deg": [90.6, 89.8, 90.0]}, "gap_eV": {"r²SCAN+rVV10": 4.01, "r²SCAN": 4.03, "PBEsol": 3.56, "LDA": 3.57, "HSE06": 5.12}, "last_filled_and_first_empty_levels'_shifts_from_the_polar_phase_eV": {"HSE06": [-0.01, 0.02]}}, "non-polar orthorhombic (Pbcn)": {"not_found": "It wasn't found without stress, so it wasn't tried as a film."}}, "r²SCAN+rVV10_structure_of_the_polar_phase": {"cell_A": [[10.618, 0.0, 0.0], [0.0, 10.188, 0.0], [-0.016, -0.078, 10.08]], "fractional_positions": {"Al": "0.0003 0.9979 0.0062; 0.2186 0.4952 0.2694", "Zr": "0.0131 0.0050 0.5003; 0.9892 0.2369 0.2426; 0.9853 0.2326 0.7592; 0.0234 0.5074 0.0058; 0.0102 0.5011 0.5026; 0.9996 0.7497 0.2504; 0.9830 0.7459 0.7494; 0.2358 0.0098 0.2425; 0.2409 0.0116 0.7456; 0.2677 0.2621 0.0209; 0.2633 0.2426 0.4984; 0.2328 0.5083 0.7451; 0.2722 0.7278 0.0151; 0.2591 0.7329 0.4866; 0.5058 0.0092 0.9983; 0.5127 0.0076 0.4961; 0.4902 0.2515 0.2529; 0.4813 0.2474 0.7514; 0.5245 0.5123 0.9947; 0.5127 0.5069 0.4953; 0.4930 0.7462 0.2515; 0.4765 0.7437 0.7426; 0.7371 0.0079 0.2433; 0.7294 0.0066 0.7490; 0.7625 0.2452 0.9988; 0.7666 0.2407 0.4985; 0.7434 0.5063 0.2495; 0.7364 0.5108 0.7444; 0.7709 0.7488 0.9980; 0.7625 0.7417 0.4958", "O": "0.1422 0.1463 0.1282; 0.1125 0.1349 0.3774; 0.1393 0.1431 0.6308; 0.0913 0.0827 0.8786; 0.0776 0.4013 0.1773; 0.1816 0.4035 0.4249; 0.0666 0.4031 0.6786; 0.1818 0.4059 0.9183; 0.1632 0.6198 0.1380; 0.1076 0.6285 0.3748; 0.1336 0.6399 0.6252; 0.1170 0.6575 0.8847; 0.0874 0.8922 0.1239; 0.1658 0.8871 0.3923; 0.0750 0.9014 0.6677; 0.3921 0.1210 0.1285; 0.3607 0.1033 0.3765; 0.3856 0.1068 0.6285; 0.3455 0.1231 0.8801; 0.3223 0.3647 0.1878; 0.4348 0.3353 0.4337; 0.3182 0.3458 0.6737; 0.4345 0.3485 0.9297; 0.4136 0.6315 0.1090; 0.3529 0.5988 0.3579; 0.3829 0.6088 0.6161; 0.3647 0.6081 0.8697; 0.3313 0.8552 0.1657; 0.4255 0.8393 0.4227; 0.3132 0.8446 0.6607; 0.3935 0.8655 0.9038; 0.6404 0.1423 0.1233; 0.6134 0.1398 0.3731; 0.6356 0.1417 0.6237; 0.5979 0.1387 0.8750; 0.5762 0.4080 0.1716; 0.6809 0.4042 0.4232; 0.5674 0.4104 0.6761; 0.6875 0.4100 0.9200; 0.6561 0.6391 0.1230; 0.6126 0.6373 0.3718; 0.6332 0.6427 0.6202; 0.6126 0.6497 0.8708; 0.5734 0.9052 0.1654; 0.6746 0.9018 0.4159; 0.5646 0.9054 0.6699; 0.6706 0.9054 0.9222; 0.8958 0.0984 0.1110; 0.8631 0.1059 0.3692; 0.8886 0.1064 0.6215; 0.8417 0.1251 0.8629; 0.8252 0.3403 0.1742; 0.9314 0.3394 0.4208; 0.8219 0.3445 0.6728; 0.9400 0.3401 0.9320; 0.9056 0.6148 0.1274; 0.8628 0.6087 0.3758; 0.8839 0.6096 0.6250; 0.8658 0.6121 0.8759; 0.8291 0.8456 0.1740; 0.9280 0.8448 0.4203; 0.8180 0.8450 0.6697; 0.9286 0.8616 0.9165"}}, "notes_on_the_results": {"doubts": ["The cell that is listed as tetragonal is so only on average. It has distorted with the cell's own period, and only 42% of the Hf and Zr that could have eight bonds keep them. An undistorted tetragonal phase would lie higher.", "In PBEsol, the tetragonal phase distorted past our own limits for counting it as that phase. It ended 0.42 Å rms from the pure tetragonal phase, with 6 atoms over 0.7 Å from its sites, and 29% of the way to the antipolar phase."]}, "run_times": ["one phase's search with PET-MAD, and its r²SCAN+rVV10 relaxations in our DFT code, 10 runs (95 atoms): 533 to 2,902 s each on 4 vCPUs (AMD EPYC).", "tighter r²SCAN+rVV10 relaxations of the phases in our DFT code, 6 runs (95 atoms): 53 to 109 s each on 8 vCPUs (AMD EPYC, Intel Xeon).", "one phase's r²SCAN+rVV10 relaxations in our DFT code as a clamped film, with starts and steps from PET-MAD, 5 runs (95 atoms): 247 to 634 s each on 8 vCPUs (AMD EPYC, AMD EPYC 9755, Intel Xeon).", "r²SCAN+rVV10 single points in our DFT code, with a search for lower electronic states and Bader charges (95 atoms): 2,281 s on 8 vCPUs (Intel Xeon).", "the phases, bands and saddle relaxed again in r²SCAN, in our DFT code, with steps from PET-MAD (95 atoms): 1,467 s on 8 vCPUs (Intel Xeon).", "tighter r²SCAN relaxations of the phases in our DFT code (95 atoms): 340 s on 8 vCPUs (Intel Xeon).", "r²SCAN single points in our DFT code, with a search for lower electronic states (95 atoms): 346 s on 8 vCPUs (AMD EPYC).", "the phases, bands and saddle relaxed again in PBEsol, in our DFT code, with steps from PET-MAD (95 atoms): 1,136 s on 8 vCPUs (Intel Xeon).", "tighter PBEsol relaxations of the phases in our DFT code (95 atoms): 503 s on 8 vCPUs (Intel Xeon).", "PBEsol single points in our DFT code, with a search for lower electronic states (95 atoms): 175 s on 8 vCPUs (AMD EPYC).", "the phases, bands and saddle relaxed again in LDA, in our DFT code, with steps from PET-MAD (95 atoms): 1,745 s on 8 vCPUs (Intel Xeon).", "tighter LDA relaxations of the phases in our DFT code (95 atoms): 197 s on 8 vCPUs (AMD EPYC).", "LDA single points in our DFT code, with a search for lower electronic states (95 atoms): 126 s on 8 vCPUs (AMD EPYC 9755).", "HSE06 single points in our DFT code, with a search for lower electronic states (95 atoms): 2,793 s on 16 vCPUs (Intel Xeon).", "HSE06 single points in our DFT code, with a search for lower electronic states, 2 runs (95 atoms): 14 to 66 s each on one H100."]}